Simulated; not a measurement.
{"formula": "NaMn2MoF8", "space_group": "Cmmm", "property": "refractive index and optical absorption", "method": {"name": "r²SCAN+U by independent particles, moved to HSE06's gap, without excitons, local fields, phonons or spin–orbit coupling", "program": "dft", "known_error": "We have no test on magnets, and in our tests on 54 other crystals with direct gaps over 1.2 eV, it missed the refractive index measured below the gap by 3% on average."}, "notes": ["In a magnet one shift for all transitions is crude, and those within an ion's own shell, which colour many such crystals, are missing.", "The onsets share the error of HSE06's gap. In our tests on 44 magnetic insulators of 3d metals, HSE06 missed the measured gap, mostly an edge of absorption, by 0.7 eV on average, and was usually too wide.", "The remaining notes are on the crystal's structure and ground state.", "The gap in r²SCAN+U may be too narrow, but a U on Mo or W can also open a gap in a crystal that is really a metal.", "r²SCAN+U can choose the wrong magnetic order, or give one to a crystal that really has none."], "caution": "The crystal's structure or ground state is in some doubt; see the notes after the results.", "structure": {"cell": {"a": 6.963, "b": 6.97, "c": 6.714}, "sites": [["Na", "2a", 0, 0, 0], ["Mn", "4l", 0, 0.5, 0.241], ["Mo", "2d", 0, 0, 0.5], ["F", "4g", 0.313, 0, 0], ["F", "4h", 0.301, 0, 0.5], ["F", "8n", 0, 0.1998, 0.2736]], "relaxed_in": "r²SCAN+U (U = 1.7 eV on Mn and 2.7 eV on Mo)", "starting_structure": "a calculated one from the Alexandria database"}, "values": {"refractive_index_at_long_wavelengths": 1.51, "electronic_permittivity": 2.29, "refractive_index_at_589_nm": 1.53, "refractive_index_at_589_nm_by_polarisation": {"along a": 1.51, "along b": 1.53, "along c": 1.54}, "birefringence_at_long_wavelengths": 0.028, "birefringence_at_589_nm": 0.029, "abbe_number": 59, "onset_of_direct_absorption_at_1_per_μm_eV": 5.48, "onset_above_band_gap_eV": 1.06, "onset_of_direct_absorption_at_10_per_μm_eV": 5.78, "direct_absorption_at_589_nm_per_μm": 0, "efficiency_of_an_ideal_solar_cell_0.5_μm_thick_by_direct_absorption_percent": 0.0}, "ground_state": {"method": "r²SCAN+U", "program": "dft", "energy_above_hull_meV_per_atom": 4, "magnetic_order": "ferrimagnetic"}, "notes_on_the_results": {"notes": ["Every transition is moved up by 0.68 eV, which makes the least direct gap 4.67 eV, as in HSE06. The band gap in HSE06 is 4.42 eV, and without a phonon or the flip of a spin nothing is absorbed between the two.", "The transition across r²SCAN+U's least direct gap, at Γ, is forbidden or nearly so: its Kane energy 2|p|²/m is under 0.01 eV. No transition at that point up to 3.0 eV higher has a mean Kane energy of 1 eV.", "Direct absorption that is under 1 per μm, but can still matter in a thick piece, begins at the least direct gap of 4.67 eV.", "Some polarisation reaches 1 per μm at 5.47 eV, and at 5.66 eV all of them do, a spread of 0.19 eV. By axis, it is first reached at 5.47 eV along a, 5.66 eV along b and 5.53 eV along c.", "Up to 12 eV, the mean ε₂, smoothed by 0.1 eV, has peaks of 0.43 at 5.8 eV, 0.84 at 7.2 eV and 2.9 at 10.5 eV.", "The remaining notes are on the crystal's structure and ground state.", "In rougher runs, whose k-points may differ, another magnetic order lies only 1.3 meV per Mn or Mo atom above the one that is given, and has a gap in r²SCAN+U that is about 0.3 eV wider."]}, "run_times": {"this_property": ["HSE06 single point with band energies (12 atoms, 32 k-points, bands at 2 k-points, spin-polarised): 87 s on 16 vCPUs (Intel Xeon).", "PBEsol+U single point (12 atoms, 3×3×3 k-mesh, spin-polarised): 12 s on 4 vCPUs (Intel Xeon).", "HSE06 single point (12 atoms, 32 k-points, spin-polarised): 11 s on 16 vCPUs (Intel Xeon).", "r²SCAN+U single point with independent-particle optics (12 atoms, 256 k-points, 109 bands, k·p interpolation between the k-points, spin-polarised): 5.1 min on 4 vCPUs (Intel Xeon).", "r²SCAN+U single point with independent-particle optics (12 atoms, 256 k-points, 1 k-point for the optics, 36 empty bands, spin-polarised): 2.9 min on 4 vCPUs (Intel Xeon).", "Together these used 59 vCPU-minutes."]}}